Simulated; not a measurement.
{"material": "amorphous Al₇₂Ti₁₅Te₁₃ oxide", "family": "optical oxide films and glasses", "design": {"base": "Al", "second": "Te", "second_percent": 13, "third": "Ti", "third_percent": 15, "fourth": null, "fourth_percent": 0}, "nominal_atomic_percent": {"Al": 27.27, "O": 62.12, "Te": 4.92, "Ti": 5.68}, "method": "One cell of this glass, which learned potentials quenched from the melt and DFT then relaxed. One cell's values scatter about the glass's. Springs kept the hot anions from pairing. So fast a quench leaves more disorder than a real glass has, and the composition may really crystallise or unmix. VASP then calculated the cells in r²SCAN+rVV10 at one k-point, without spin. A learned potential proposes how the ions follow a strain or a field, and directions in which it slides are pinned. That can leave one cell's modulus a fifth too high. The moduli are Voigt's averages, an upper bound. Neighbours are counted within 1.32 times the cation's usual distance to its three nearest anions, and their means are over the cations. The mean bond length averages each kind of bond's median. The formation energy is from the elements' crystals and molecules, with no correction. The electrons' responses are plain r²SCAN's. The spectrum is of independent electrons on a finer mesh, with the empty bands raised by HSE06's shift. Tauc's line is fitted where α is 30,000 to 200,000 per cm, and no gap is given where it ends well below the cells' lowest transitions. The index is at 633 nm, from ε∞ in a finite field, with that spectrum's dispersion.", "check_against_measurements": {"summary": "Against measurements on dense films and bulk glasses of oxides and oxynitrides, this method's mean error, and its root-mean-square error in a change, were: density 1% low and 5% (45 cases); Young's modulus 18% low and 21% (29 cases); index 1% high and 3% (34 cases); dielectric constant κ 3% low and 37% (76 cases); Tauc gap 13% low and 23% (31 cases, and 1 with no value). Over amorphous materials of all sorts, they were 1% high and 2% for 50 bond lengths, and 1% high and 13% for 53 coordination numbers. No formation energy or thermal conductivity was compared.", "properties": {"density": {"bar": "met", "least_change_taken_as_resolved": "12%"}, "Young's modulus": {"bar": "missed, with an error in a change of 21% (23% among films), against a bar of 11% and 64% for predicting no change", "least_change_taken_as_resolved": "26%"}, "refractive index": {"bar": "missed, with an error in a change of 4.1% among films, against a bar of 3.5% and 19% for predicting no change", "least_change_taken_as_resolved": "7%"}, "dielectric constant κ": {"bar": "missed, with an error in a change of 37% (45% among films), against a bar of 15% and 90% for predicting no change", "least_change_taken_as_resolved": "57%"}, "Tauc gap": {"bar": "missed, with an error in a change of 23%, against a bar of 9% and 39% for predicting no change", "least_change_taken_as_resolved": "26%"}, "mean bond length": {"bar": "missed, with an error in a change of 2.7% among films, against a bar of 2% and 22% for predicting no change", "least_change_taken_as_resolved": "4%"}, "mean coordination number": {"bar": "missed, with an error in a change of 13% (15% among films), against a bar of 10% and 69% for predicting no change", "least_change_taken_as_resolved": "17%"}}}, "atoms_in_the_cell": {"Al": 28, "O": 62, "Te": 5, "Ti": 5}, "density_g_per_cm3": 3.528, "youngs_modulus_gpa": 116.02, "mean_coordination": 4.395, "mean_bond_length_angstrom": 1.83, "formation_energy_ev_per_atom": -2.902, "static_dielectric_constant": 8.777, "refractive_index": 1.801, "tauc_gap_ev": 4.55, "bulk_modulus_gpa": 90.075, "shear_modulus_gpa": 45.133, "electronic_dielectric_constant": 3.149, "hse06_gap_between_levels_at_gamma_ev": 4.071, "failures": [], "structure_from_the_learned_potential": {"cubic_cell_side_angstrom": 10.703, "positions_angstrom": {"Al": [[4.828, 3.566, 5.773], [7.169, 7.242, 1.862], [5.338, 4.869, 8.618], [9.442, 4.912, 7.076], [5.801, 8.245, 4.712], [5.049, 0.51, 4.425], [1.493, 9.602, 8.414], [10.486, 5.182, 0.238], [6.872, 4.311, 0.936], [9.715, 2.785, 9.19], [1.528, 4.432, 3.013], [8.085, 5.907, 9.832], [0.758, 6.68, 5.653], [10.44, 6.981, 2.589], [3.203, 6.039, 4.755], [8.768, 7.987, 4.364], [7.353, 1.333, 0.077], [1.752, 4.17, 6.37], [7.15, 8.983, 10.001], [0.073, 2.16, 6.282], [2.974, 0.99, 6.2], [3.043, 9.057, 5.699], [10.0, 0.168, 3.911], [7.496, 3.695, 4.845], [5.053, 7.972, 7.853], [7.243, 6.399, 6.723], [5.083, 5.216, 3.115], [5.975, 9.93, 1.873]], "O": [[4.653, 8.462, 6.191], [7.932, 4.893, 6.106], [6.495, 4.902, 9.932], [9.876, 6.519, 9.877], [8.962, 4.265, 8.624], [2.158, 10.112, 6.809], [7.162, 10.329, 0.579], [1.398, 5.243, 4.711], [0.496, 7.997, 1.383], [8.059, 6.805, 8.222], [3.671, 4.832, 9.108], [0.577, 10.029, 3.176], [5.669, 6.249, 7.488], [8.834, 9.133, 9.421], [2.287, 7.581, 5.175], [1.555, 5.403, 10.262], [1.705, 5.927, 7.09], [6.449, 5.688, 2.101], [1.591, 3.557, 8.081], [8.802, 9.707, 4.485], [10.036, 6.611, 6.809], [6.062, 9.089, 8.672], [6.261, 10.121, 5.089], [10.558, 3.896, 6.246], [0.316, 5.423, 2.016], [10.42, 7.326, 4.346], [1.09, 7.871, 8.833], [5.439, 0.621, 2.75], [9.168, 1.101, 2.685], [8.074, 0.092, 7.346], [0.137, 3.435, 10.394], [7.289, 7.432, 0.13], [3.893, 1.524, 0.471], [3.496, 4.625, 5.914], [8.52, 3.892, 3.495], [5.056, 3.831, 1.708], [5.825, 4.185, 4.463], [2.255, 3.434, 1.6], [7.353, 7.524, 5.36], [9.815, 1.081, 5.351], [4.49, 1.895, 5.396], [4.843, 6.728, 4.243], [8.622, 4.996, 0.618], [10.429, 9.364, 7.5], [0.502, 10.526, 9.609], [5.997, 1.668, 9.639], [6.355, 8.515, 2.893], [7.276, 2.051, 5.416], [3.286, 5.098, 3.216], [2.19, 10.16, 1.221], [1.794, 2.251, 5.89], [7.388, 2.648, 1.174], [8.819, 1.394, 9.85], [4.833, 9.28, 0.732], [8.71, 7.394, 2.667], [0.43, 3.01, 3.424], [3.792, 1.353, 7.836], [3.679, 7.439, 8.725], [5.57, 3.45, 7.443], [10.296, 1.713, 7.9], [3.049, 9.877, 9.233], [3.477, 10.489, 4.783]], "Te": [[3.809, 2.439, 2.102], [2.203, 3.579, 9.831], [9.582, 2.91, 2.288], [5.66, 1.441, 7.835], [0.356, 9.866, 1.267]], "Ti": [[2.286, 6.419, 8.747], [7.909, 0.345, 5.65], [3.588, 10.366, 0.082], [9.643, 10.684, 8.59], [9.841, 7.752, 8.455]]}}, "structure_relaxed_by_dft": {"cubic_cell_side_angstrom": 10.73, "positions_angstrom": {"Al": [[4.84, 3.575, 5.796], [7.19, 7.257, 1.87], [5.34, 4.889, 8.639], [9.47, 4.922, 7.095], [5.822, 8.255, 4.708], [5.068, 0.517, 4.444], [1.503, 9.629, 8.435], [10.508, 5.197, 0.225], [6.884, 4.33, 0.931], [9.719, 2.793, 9.218], [1.534, 4.437, 3.015], [8.109, 5.927, 9.847], [0.763, 6.689, 5.664], [10.457, 6.976, 2.604], [3.218, 6.048, 4.765], [8.796, 8.003, 4.385], [7.357, 1.337, 0.07], [1.762, 4.18, 6.391], [7.192, 9.004, 10.019], [0.074, 2.169, 6.294], [2.992, 0.986, 6.226], [3.065, 9.069, 5.722], [10.012, 0.175, 3.921], [7.517, 3.705, 4.869], [5.079, 7.993, 7.861], [7.261, 6.414, 6.734], [5.107, 5.216, 3.126], [5.977, 9.96, 1.872]], "O": [[4.685, 8.477, 6.195], [7.956, 4.906, 6.127], [6.508, 4.932, 9.952], [9.901, 6.531, 9.88], [8.976, 4.278, 8.641], [2.181, 10.127, 6.836], [7.163, 10.353, 0.568], [1.41, 5.254, 4.721], [0.5, 8.014, 1.425], [8.076, 6.829, 8.237], [3.671, 4.865, 9.139], [0.569, 10.067, 3.18], [5.686, 6.262, 7.507], [8.872, 9.163, 9.44], [2.304, 7.589, 5.207], [1.551, 5.408, 10.272], [1.701, 5.937, 7.113], [6.467, 5.701, 2.103], [1.605, 3.566, 8.104], [8.83, 9.726, 4.495], [10.07, 6.616, 6.828], [6.084, 9.097, 8.703], [6.284, 10.147, 5.095], [10.596, 3.909, 6.269], [0.32, 5.428, 2.011], [10.447, 7.334, 4.363], [1.083, 7.904, 8.862], [5.449, 0.623, 2.762], [9.184, 1.124, 2.708], [8.098, 0.074, 7.354], [0.132, 3.451, 10.402], [7.33, 7.46, 0.137], [3.912, 1.538, 0.501], [3.504, 4.633, 5.933], [8.546, 3.887, 3.515], [5.067, 3.834, 1.717], [5.844, 4.188, 4.485], [2.269, 3.434, 1.607], [7.375, 7.538, 5.37], [9.85, 1.075, 5.371], [4.51, 1.9, 5.423], [4.862, 6.731, 4.251], [8.647, 5.017, 0.612], [10.449, 9.377, 7.509], [0.51, 10.598, 9.581], [6.002, 1.674, 9.659], [6.367, 8.537, 2.888], [7.312, 2.061, 5.453], [3.303, 5.091, 3.23], [2.178, 10.183, 1.231], [1.8, 2.25, 5.924], [7.398, 2.666, 1.156], [8.826, 1.391, 9.864], [4.808, 9.317, 0.751], [8.729, 7.401, 2.688], [0.422, 3.028, 3.43], [3.814, 1.347, 7.858], [3.67, 7.473, 8.686], [5.568, 3.458, 7.475], [10.286, 1.739, 7.908], [3.049, 9.898, 9.275], [3.5, 10.51, 4.813]], "Te": [[3.82, 2.461, 2.119], [2.206, 3.603, 9.844], [9.603, 2.924, 2.307], [5.674, 1.452, 7.859], [0.359, 9.87, 1.296]], "Ti": [[2.276, 6.453, 8.764], [7.929, 0.342, 5.659], [3.581, 10.413, 0.094], [9.675, 10.724, 8.598], [9.863, 7.776, 8.459]]}}, "run_times": ["melt and quench on the learned potential PET-MAD-S 1.6, 6 runs (100 to 103 atoms): 3,271 to 4,920 s each on 4 vCPUs (AMD EPYC, Intel Xeon).", "r²SCAN+rVV10 relaxation in VASP, 6 runs (100 to 103 atoms): 295 to 1,176 s each on 16 vCPUs (AMD EPYC, Intel Xeon).", "r²SCAN response to a field in VASP, 4 runs (100 to 103 atoms): 677 to 1,210 s each on 16 vCPUs (AMD EPYC, Intel Xeon).", "r²SCAN+rVV10 force constants in VASP, 4 runs (100 to 103 atoms): 484 to 723 s each on 16 vCPUs (AMD EPYC, Intel Xeon).", "r²SCAN+rVV10 elastic constants in VASP, 6 runs (100 to 103 atoms): 772 to 1,123 s each on 16 vCPUs (AMD EPYC, Intel Xeon).", "HSE06 levels in VASP, 4 runs (100 to 103 atoms): 116 to 171 s each on 16 vCPUs (AMD EPYC, Intel Xeon).", "r²SCAN optical spectrum in VASP, 4 runs (100 to 103 atoms): 434 to 626 s each on 16 vCPUs (AMD EPYC, Intel Xeon)."]}